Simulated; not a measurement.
{"formula": "Ba2YbTaO6", "space_group": "Fm-3m", "property": "relaxed structure and formation energy", "method": {"name": "r²SCAN", "program": "our DFT code", "known_error": "On oxides and halides in our tests, it missed measured formation enthalpies by 0.07 eV per atom and volumes by 1% on average."}, "notes": ["The values with spin–orbit coupling rest on a further run, with no atom moved and the spins started along c. All the others leave it out. In our tests on six compounds, our DFT code and VASP differed by 0.01 eV per atom on average in the coupling's effect on the formation energy.", "The hull is built from a list of measured and predicted phases of these elements, in the same method. Most of those were relaxed by a learned potential and then loosely by DFT, which in a few left the potential's cell as it was.", "In our tests the cohesive energies of 22 transition metals missed by 0.4 eV per atom on average, and a compound carries its elements' errors in proportion.", "The formation energy is relative to bcc Ba, fcc Yb, bcc Ta and O₂ molecules.", "r²SCAN binds trivalent Yb too weakly, by about 0.6 eV for each Yb atom beyond its usual error, and divalent YbCl₂ by 0.4, in our tests against measurement. It also puts Yb's filled 4f levels too high, which narrows the gap of a compound of divalent Yb or closes it.", "Beside the open 4f shell of trivalent Ce, Eu or Yb, the gap in r²SCAN usually opens at the 4f levels, and was 4 to 8 times too narrow in our tests on five oxides.", "With spin–orbit coupling a gap in r²SCAN is usually too narrow, so it needn't be nearer the real one than the gap without.", "r²SCAN can choose the wrong magnetic order, or give one to a crystal that really has none."], "caution": "Some of these results are doubtful; see the notes after them.", "structure": {"cell": {"a": 8.399}, "sites": [["Ba", "8c", 0.25, 0.25, 0.25], ["Yb", "4a", 0, 0, 0], ["Ta", "4b", 0.5, 0.5, 0.5], ["O", "24e", 0.2626, 0, 0]], "relaxed_in": "r²SCAN", "before_relaxation": {"source": "a measured one from the Crystallography Open Database", "space_group": "Fm-3m", "cell": {"a": 8.39}, "sites": [["Ba", "8c", 0.25, 0.25, 0.25], ["Yb", "4a", 0, 0, 0], ["Ta", "4b", 0.5, 0.5, 0.5], ["O", "24e", 0.263, 0, 0]]}}, "values": {"formation_energy_eV_per_atom": -3.383, "energy_above_hull_meV_per_atom": 0, "cohesive_energy_eV_per_atom": 6.49, "band_gap_eV": 0.88, "gap_is_direct": false, "least_direct_gap_eV": 1.05, "density_g_per_cm3": 8.12, "volume_Å3_per_atom": 14.81, "magnetic_order": "ferromagnetic", "kind_of_order_is_decided_in_this_method": false, "net_moment_μB_per_formula_unit": 1.0, "formation_energy_with_spin_orbit_eV_per_atom": -3.393, "band_gap_with_spin_orbit_eV": 0.64, "dimensions_of_bonding": 3, "is_polar": false, "nearest_neighbours_Å": {"Ta–O": 1.99, "Yb–O": 2.21, "Ba–O": 2.97}, "neighbours": {"Ba": "12 O at 2.97 Å [BaO₁₂ cuboctahedron]", "Yb": "6 O at 2.21 Å [YbO₆ octahedron]", "Ta": "6 O at 1.99 Å [TaO₆ octahedron]", "O": "1 Ta at 1.99 Å, 1 Yb at 2.21 Å and 4 Ba at 2.97 Å"}, "shortest_distances_of_other_pairs_Å": {"Ba–Yb": 3.64, "Ba–Ta": 3.64}, "lowest_mixture_of_other_formulas": [{"formula": "Ba4Ta2O9", "space_group": "P6_3/m", "share_of_atoms": 0.75, "formation_energy_eV_per_atom": -3.232, "structure_is_from": "the Materials Project"}, {"formula": "Yb2O3", "space_group": "Ia-3", "share_of_atoms": 0.25, "formation_energy_eV_per_atom": -3.469, "structure_is_from": "the Materials Project"}], "energy_above_that_mixture_meV_per_atom": -91}, "measured": ["Measured at an unlisted temperature: a = 8.390 Å (Taira and Hinatsu, Journal of Solid State Chemistry 150, 31, 2000; COD 1522005). The relaxed volume is 0.3% larger. In the measured cell, the relaxed fractional coordinates put every atom within 0.01 Å of its measured place.", "Measured: volume 14.77 Å³/atom (diffraction)."], "notes_on_the_results": {"notes": ["A learned potential took the relaxation's first steps, and DFT finished it. Its relaxation looked for no distortion of lower symmetry, except any that an order of spins or orbitals brings. A separate calculation of its harmonic phonons, in the same method, gave an imaginary mode. That may mean that the crystal would distort at 0 K, but in a metal or a magnet it can also be only an error of that calculation. These values are for the structure as given.", "Opposed spins lay about as low or lower in the rougher runs, and that order may not have been relaxed in the structure by which parallel spins then gained, so the kind of order isn't decided.", "Through its 12 O, Ba shares faces with 6 Ba, 4 Yb and 4 Ta, and corners with 12 Ba. Through its 6 O, Yb shares faces with 8 Ba, and corners with 6 Ta. Through its 6 O, Ta shares faces with 8 Ba, and corners with 6 Yb.", "Another structure of this formula, one built by analogy with a form of Ba₂HoTaO₆, in space group I4/m, is level with the crystal, and has nearly the same volume.", "The relaxed crystal is itself among the listed phases, one from the Materials Project, and the Materials Project or the COD lists a sample in its space group.", "A distortion to a lower symmetry strains the crystal by up to 0.2%, which is averaged out in the structure that is given.", "The band gap is indirect, from Γ to L. Both edges of the gap belong to the minority spin. The least direct gap within one spin lies at a point near k = (0.3, 0.07, 0.07). Here k is in the reciprocal axes of the conventional cell."]}, "run_times": {"relaxation_and_ground_state": ["Our DFT code, r²SCAN single point, 13 runs: from 5 s (10 atoms, 6×6×6 k-mesh, light settings) to 56 s (10 atoms, 7×7×7 k-mesh, spin-polarised) on 4 vCPUs (AMD EPYC), summing to 5.9 min.", "Our DFT code, r²SCAN single point, 5 runs (20 atoms, spin-polarised): from 17 s (108 k-points, light settings) to 82 s (147 k-points) on 16 vCPUs, summing to 3.0 min.", "Our DFT code, r²SCAN relaxation, 4 runs (spin-polarised): from 24 s (10 atoms, 7×7×7 k-mesh, 6 steps) to 2.5 min (20 atoms, 150 k-points, 6 steps) on 16 vCPUs (AMD EPYC), summing to 5.4 min.", "Our DFT code, r²SCAN single point with band energies, 2 runs (10 atoms, 7×7×7 k-mesh, spin-polarised): 12 s (bands at 102 k-points) and 18 s (bands at 40 k-points) on 16 vCPUs (AMD EPYC).", "Our DFT code, r²SCAN single point with band energies (10 atoms, 108 k-points, bands at 11 k-points, spin-polarised): 30 s on 4 vCPUs (AMD EPYC).", "Our DFT code, r²SCAN+SOC single point with band energies, 2 runs (10 atoms, 108 k-points): 85 s (bands at 11 k-points) and 5.2 min (with a search for the band edges over many further k-points) on 16 vCPUs.", "Together these used 4.6 vCPU-hours."]}}